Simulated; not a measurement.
{"formula": "CoCr(BO3)2", "space_group": "R-3", "property": "orbital make-up of the electronic states", "method": {"name": "r²SCAN+U (U = 2.3 eV on Co and 1 eV on Cr), with Löwdin's projections of the states", "program": "our DFT code", "known_error": "In our tests on eleven compounds of Cr to Ni, VASP's U, which acts on other orbitals than our DFT code's, gave the d states 1 to 9 points more of the valence edge, in one made the lowest empty state another band's, and moved the d states' centre up by up to 0.4 eV and the anion's p down by up to 0.6 in the five where those were compared, while another choice of orbitals often changes a share by 10 to 60% of itself."}, "notes": ["Our DFT code projects the states on free atoms' orbitals, made orthogonal by Löwdin's method, and our own script averages over energy, so counts and shares are approximate.", "A shell's centre is the mean energy of the middle 80% of its filled states, over all its element's atoms, and its marks are the means around their 10% and 90% points. Its count includes its share of the bonds, so a formally empty shell has one too.", "What a shell has below the lowest energy that is counted, as in the 2s bands of N, O and F, is left out, so its count can be short.", "Energies are from the valence-band top, and states are counted down to −12 eV. A shell may have gaps between its marks, so its centre is a mean and needn't be a level. Weight in a distant band can pull a mark far out, and the centre too.", "The U lowers the filled states of the shell that it acts on and raises the empty ones, so these figures depend on its size.", "The shares of the highest filled and the lowest empty state are means over any states that are degenerate with them. Those within 0.3 eV can differ, since a flatter band nearby can outweigh that state.", "The rest of the states lies in shells that aren't named, such as most elements' outer s, or in no orbital, as between the atoms. Most metals' empty p shells aren't projected on, so their neighbours' counts and shares take in part of that weight.", "The remaining notes are on the crystal's structure and ground state.", "In our tests on oxides, the gap in r²SCAN with a U missed measured ones by 0.5 eV on average, and was about as often too wide as too narrow.", "r²SCAN+U can choose the wrong magnetic order, or give one to a crystal that really has none."], "structure": {"cell": {"a": 4.525, "c": 14.041}, "sites": [["Co", "3a", 0, 0, 0], ["Cr", "3b", 0, 0, 0.5], ["B", "6c", 0, 0, 0.2535], ["O", "18f", 0.0059, 0.3067, 0.748]], "relaxed_in": "r²SCAN+U (U = 2.3 eV on Co and 1 eV on Cr)", "starting_structure": "a calculated one from the Open Quantum Materials Database"}, "values": {"filled_shells": {"Co 3d": {"electrons_per_atom": 7.1, "centre_eV": -2.88, "lower_mark_eV": -5.7, "upper_mark_eV": -1.2}, "Cr 3d": {"electrons_per_atom": 4.0, "centre_eV": -2.25, "lower_mark_eV": -5.9, "upper_mark_eV": -0.3}, "B 2p": {"electrons_per_atom": 1.0, "centre_eV": -5.63, "lower_mark_eV": -7.1, "upper_mark_eV": -2.2}, "O 2p": {"electrons_per_atom": 4.9, "centre_eV": -4.04, "lower_mark_eV": -7.1, "upper_mark_eV": -1.1}}, "shares_within_0.3_eV_of_the_valence_band_top_percent": {"O 2p": 50, "Cr 3d": 40, "Co 3d": 6, "B 2p": 1, "the rest": 2}, "shares_within_0.3_eV_of_the_conduction_band_bottom_percent": {"Co 3d": 63, "O 2p": 16, "Cr 3d": 12, "B 2p": 2, "the rest": 7}, "shares_of_the_highest_filled_state_percent": {"O 2p": 54, "Cr 3d": 36, "Co 3d": 7, "B 2p": 1, "the rest": 2}, "shares_of_the_lowest_empty_state_percent": {"Co 3d": 61, "Cr 3d": 18, "O 2p": 11, "B 2p": 2, "the rest": 8}}, "ground_state": {"method": "r²SCAN+U", "program": "our DFT code", "energy_above_hull_meV_per_atom": 30, "magnetic_order": "antiferromagnetic"}, "run_times": {"this_property": ["Our DFT code, r²SCAN+U single point with density of states (20 atoms, 120 k-points, 1,056-point k-mesh for the density of states, spin-polarised): 4.2 min on 16 vCPUs (AMD EPYC)."]}}